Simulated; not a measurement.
{"material": "amorphous SiO₂/largely crystalline HfO₂ with an oxide layer of 75% Al and 25% La", "family": "dipole layers between amorphous silica and largely crystalline hafnia", "design": {"dopant": "Al", "codopant": "La", "share": 25}, "added_cations_1e14_per_cm2": {"Al": 5.44, "La": 1.81}, "method": "Learned potentials made this structure. NEP89 quenched the two films, and PET-MAD relaxed them, and then, with every mass set to 25 u, melted the middle of the stack at 5000 K, held it at 3200 K for 4.5 ps, cooled it to 1400 K in 9 ps and then to 100 K, and relaxed it. r²SCAN at 500 eV (PAW, Γ point, dipole correction) then relaxed it for up to 12 steps, towards 0.12 eV/Å. Atoms tagged 0 stayed where the potentials put them, and those tagged 2 moved as one body. The undoped stacks' and crystalline oxides' values were calculated beforehand in the DFT code, with the same PAW files. A threshold shift is the vacuum step of a blank, which is the same stack with a layer of HfO₂, less this stack's.", "check_against_measurements": "This method missed its check: for six elements, differences between mean shifts were 0.32 V off, where 0.25 was allowed and predicting no change gives 0.44. That supports a large change's direction, and not its size. The other quantities are unchecked. Measured with Al alone, in other stacks: +40 mV for each 10¹⁴/cm² (Suarez-Segovia et al., IEEE Electron Device Letters), and +0.12 V for 0.56 nm of its oxide (Zheng et al., IEEE Transactions on Electron Devices, 2022).", "limits": "There is no silicon channel, gate metal or fixed charge, and the layer was put at the interface by hand. The potentials have no explicit long-range electrostatics. PET-MAD's energies favour large dipoles more than r²SCAN's do, so it probably exaggerates differences between layers. The slab's free faces can set its gap. The melt's height is fixed by an assumed volume for each oxide, which the added thickness mostly repeats.", "note": "This is one small glass. Its step scatters from glass to glass by 0.6 to 1.2 V, depending on the layer, so only the mean of many is a prediction. A state's shares are as the DFT code divides it among the atoms, and another division would give other shares.", "zero_of_the_shifts": "The blank only adds HfO₂ to HfO₂, which should shift nothing, yet its vacuum step lies 0.26 ± 0.05 V from that of the stack with no layer, for an unknown cause. So the zero of these shifts is unsure by about that much, and those from the blank were mostly more negative than the measured ones. This layer's mean shift is negative from the blank and positive from the stack with no layer, so the calculation doesn't show which way it moves a threshold.", "threshold_shift_of_all_cells_V": {"mean": -0.22, "standard_error": 0.081, "cells": 126, "mean_from_the_stack_with_no_layer": 0.052}, "r2SCAN": {"vacuum_step_hafnia_less_silica_eV": -1.289, "slab_gap_eV": 4.394, "highest_filled_state_shares": {"O": 0.94, "Si": 0.0, "Hf": 0.04, "La": 0.02, "Al": 0.0}, "lowest_empty_state_shares": {"O": 0.4, "Si": 0.0, "Hf": 0.6, "La": 0.0, "Al": 0.0}, "threshold_shift_V": 0.742, "largest_force_left_eV_per_angstrom": 1.058, "dopants": {"Al": {"effective_coordination_number": 4.36, "oxygen_bond_angstrom": 1.804, "share_of_its_oxygens_on_Si": 0.26, "share_of_its_oxygens_on_Hf": 0.63}, "La": {"effective_coordination_number": 5.19, "oxygen_bond_angstrom": 2.47, "share_of_its_oxygens_on_Si": 0.31, "share_of_its_oxygens_on_Hf": 0.77}}, "Si_O_Si_bridges": 44, "oxygens_on_one_Si": 8, "O_O_bonds": 0}, "structure_from_the_learned_potentials": {"cell_angstrom": [10.5, 10.5, 29.0], "elements": "O O Si Si O O O O O Si O O O Si Si Si O O Si O Si O O Si O Si O Si O O O O O O O Si Si O Si O Si Si Si O O O Si Si O Si O O O O Si O O Si O O O O O O Si O O O O O Si O Hf O O O O Hf Hf Hf O O O O O Hf O Hf O Hf O O O O Hf Hf O O Hf O O O Hf Hf Hf O O O O Hf O O Hf O O Hf Hf O O O O O O O O Hf O Hf O O O O Hf O O O Hf Hf O Hf O O Hf O La O O O O La Al O Al Al O O O O Al O Al Al O O", "tags": "01011100010100111110101100111011011000000010000101000001101110110101001122121222111121212111222212121112122211222112112212211112111212212221121211111111111111111111", "positions_angstrom": [[4.548, 9.423, 6.459], [9.674, 3.642, 9.569], [1.286, 8.733, 9.068], [0.199, 3.545, 10.824], [4.731, 2.024, 13.872], [4.148, 0.448, 10.613], [8.358, 1.677, 8.629], [8.595, 7.397, 7.923], [8.01, 4.345, 7.734], [4.635, 6.736, 10.436], [7.079, 8.586, 5.969], [0.763, 2.017, 11.085], [4.397, 6.359, 8.846], [4.321, 5.8, 7.349], [5.095, 9.806, 11.335], [4.057, 0.546, 14.011], [8.691, 8.852, 9.746], [7.824, 6.192, 12.992], [9.029, 6.948, 12.24], [0.946, 1.65, 8.611], [9.345, 7.438, 9.357], [2.76, 8.645, 8.381], [6.033, 1.764, 9.846], [5.906, 3.11, 14.165], [8.089, 6.135, 5.743], [7.242, 4.876, 6.39], [6.764, 9.957, 11.195], [4.395, 1.946, 9.982], [4.394, 10.294, 15.412], [6.336, 0.711, 5.487], [4.635, 8.36, 10.703], [3.452, 5.926, 11.173], [6.229, 2.314, 7.527], [4.723, 9.965, 12.913], [2.215, 4.499, 12.911], [0.662, 1.818, 7.0], [0.393, 9.435, 6.393], [3.767, 2.085, 8.461], [6.037, 2.273, 5.929], [2.039, 2.406, 6.425], [8.977, 3.139, 8.198], [6.831, 1.205, 8.527], [0.394, 0.808, 10.093], [0.237, 0.528, 6.094], [6.647, 10.227, 7.906], [4.456, 2.57, 5.788], [3.451, 2.866, 7.044], [8.384, 9.657, 11.087], [1.895, 8.942, 5.952], [2.82, 4.442, 11.391], [9.952, 2.892, 6.915], [6.951, 3.549, 5.418], [3.434, 4.455, 7.326], [9.718, 8.455, 5.8], [8.378, 7.651, 6.335], [3.848, 3.194, 10.913], [1.532, 4.372, 10.398], [3.227, 8.516, 6.807], [9.392, 0.431, 10.824], [10.066, 4.073, 12.206], [9.49, 4.85, 17.606], [3.613, 6.975, 6.479], [7.304, 2.302, 13.958], [5.976, 6.201, 11.189], [6.135, 9.835, 6.409], [9.062, 6.499, 10.658], [0.512, 7.299, 9.245], [8.822, 8.609, 12.301], [0.296, 9.447, 8.006], [5.799, 5.492, 6.783], [6.22, 5.905, 12.802], [1.226, 9.882, 10.233], [1.542, 0.1, 22.053], [5.377, 8.854, 21.574], [8.842, 1.442, 18.7], [0.174, 0.104, 23.526], [8.837, 9.179, 18.577], [9.379, 1.85, 23.153], [1.541, 7.1, 22.052], [9.379, 8.848, 23.156], [0.072, 2.345, 15.045], [4.494, 6.114, 17.342], [0.702, 2.832, 17.669], [7.797, 0.073, 16.073], [5.422, 7.103, 23.532], [7.904, 7.23, 18.038], [8.234, 0.1, 23.581], [5.393, 5.494, 19.428], [2.654, 1.85, 21.769], [0.062, 5.224, 19.334], [6.424, 3.602, 19.942], [2.312, 7.035, 15.974], [0.175, 7.103, 23.526], [8.234, 3.601, 23.58], [4.126, 8.849, 23.157], [6.791, 7.1, 22.058], [9.362, 6.877, 19.42], [0.127, 5.356, 21.569], [2.459, 10.424, 18.044], [7.902, 1.85, 21.77], [4.028, 7.064, 19.7], [6.489, 0.031, 19.887], [7.888, 3.484, 18.289], [1.542, 3.6, 22.052], [5.143, 8.849, 19.465], [8.233, 7.099, 23.583], [5.422, 0.102, 23.53], [7.903, 5.351, 21.769], [3.75, 8.843, 17.794], [4.954, 1.871, 19.425], [7.905, 8.85, 21.77], [5.423, 3.602, 23.532], [4.126, 5.35, 23.158], [1.655, 5.308, 17.907], [1.476, 3.611, 19.906], [4.127, 1.849, 23.159], [7.482, 0.112, 17.998], [6.588, 7.182, 19.909], [0.127, 8.854, 21.569], [5.376, 5.355, 21.575], [8.693, 7.486, 16.289], [0.174, 3.602, 23.524], [2.981, 3.601, 23.58], [6.39, 8.714, 17.783], [4.248, 3.915, 18.596], [0.052, 2.025, 19.447], [6.925, 5.336, 18.066], [6.791, 0.099, 22.058], [3.996, 0.021, 19.65], [9.293, 3.657, 19.806], [5.732, 3.766, 15.66], [2.982, 0.1, 23.581], [2.671, 7.131, 18.16], [0.127, 1.855, 21.567], [2.655, 8.85, 21.766], [8.547, 2.85, 16.436], [9.378, 5.35, 23.154], [6.79, 3.601, 22.058], [5.375, 1.856, 21.574], [8.698, 1.4, 14.965], [1.01, 0.113, 19.674], [2.981, 7.1, 23.579], [10.479, 8.634, 19.501], [2.654, 5.35, 21.768], [4.93, 8.148, 15.581], [3.098, 1.836, 18.357], [2.466, 0.708, 13.804], [5.865, 4.342, 13.098], [5.426, 6.862, 13.829], [10.459, 8.264, 15.267], [1.1, 0.912, 14.832], [0.47, 4.9, 15.193], [10.189, 3.608, 16.325], [1.936, 5.336, 16.033], [1.542, 0.246, 16.396], [10.384, 6.655, 13.144], [2.968, 3.949, 16.329], [1.342, 7.017, 19.904], [2.396, 3.475, 18.104], [6.31, 1.881, 17.983], [4.607, 4.414, 16.767], [0.551, 4.945, 13.341], [10.133, 10.406, 14.465], [1.168, 8.588, 17.912]]}, "structure_after_r2SCAN": {"cell_angstrom": [10.5, 10.5, 29.0], "elements": "O O Si Si O O O O O Si O O O Si Si Si O O Si O Si O O Si O Si O Si O O O O O O O Si Si O Si O Si Si Si O O O Si Si O Si O O O O Si O O Si O O O O O O Si O O O O O Si O Hf O O O O Hf Hf Hf O O O O O Hf O Hf O Hf O O O O Hf Hf O O Hf O O O Hf Hf Hf O O O O Hf O O Hf O O Hf Hf O O O O O O O O Hf O Hf O O O O Hf O O O Hf Hf O Hf O O Hf O La O O O O La Al O Al Al O O O O Al O Al Al O O", "tags": "01011100010100111110101100111011011000000010000101000001101110110101001122121222111121212111222212121112122211222112112212211112111212212221121211111111111111111111", "positions_angstrom": [[4.548, 9.423, 6.459], [9.784, 3.655, 9.502], [1.286, 8.733, 9.068], [0.294, 3.557, 10.756], [5.263, 1.755, 13.481], [4.238, 0.397, 10.629], [8.358, 1.677, 8.629], [8.595, 7.397, 7.923], [8.01, 4.345, 7.734], [4.798, 6.704, 10.364], [7.079, 8.586, 5.969], [0.877, 2.049, 11.053], [4.397, 6.359, 8.846], [4.321, 5.8, 7.349], [5.254, 9.746, 11.222], [4.403, 0.441, 13.762], [8.845, 8.922, 9.681], [7.924, 6.183, 12.888], [9.071, 7.003, 12.132], [0.946, 1.65, 8.611], [9.365, 7.454, 9.317], [2.76, 8.645, 8.381], [6.046, 1.791, 9.836], [6.488, 2.819, 13.522], [8.089, 6.135, 5.743], [7.242, 4.876, 6.39], [6.868, 10.016, 10.998], [4.418, 1.912, 9.976], [4.48, 10.3, 15.263], [6.336, 0.711, 5.487], [4.804, 8.312, 10.614], [3.685, 5.895, 11.203], [6.229, 2.314, 7.527], [5.065, 9.701, 12.861], [2.417, 4.659, 12.966], [0.662, 1.818, 7.0], [0.393, 9.435, 6.393], [3.767, 2.085, 8.461], [6.037, 2.273, 5.929], [2.039, 2.406, 6.425], [8.977, 3.139, 8.198], [6.831, 1.205, 8.527], [0.467, 0.829, 10.079], [0.237, 0.528, 6.094], [6.647, 10.227, 7.906], [4.456, 2.57, 5.788], [3.451, 2.866, 7.044], [8.476, 9.713, 11.005], [1.895, 8.942, 5.952], [2.987, 4.459, 11.4], [9.952, 2.892, 6.915], [6.951, 3.549, 5.418], [3.434, 4.455, 7.326], [9.718, 8.455, 5.8], [8.378, 7.651, 6.335], [3.88, 3.144, 10.933], [1.639, 4.452, 10.488], [3.227, 8.516, 6.807], [9.467, 0.499, 10.797], [10.122, 4.114, 12.096], [9.945, 4.689, 17.0], [3.613, 6.975, 6.479], [7.806, 1.963, 13.156], [6.229, 6.116, 10.859], [6.135, 9.835, 6.409], [9.009, 6.516, 10.574], [0.512, 7.299, 9.245], [8.779, 8.635, 12.222], [0.296, 9.447, 8.006], [5.799, 5.492, 6.783], [6.446, 5.597, 12.406], [1.272, 9.892, 10.224], [2.218, -0.255, 21.245], [6.052, 8.499, 20.766], [9.538, 1.088, 17.928], [0.849, -0.251, 22.718], [9.693, 8.819, 17.526], [10.055, 1.494, 22.345], [2.217, 6.745, 21.244], [10.055, 8.493, 22.348], [0.576, 2.322, 14.35], [5.184, 5.846, 16.591], [1.251, 2.684, 16.901], [8.474, -0.203, 15.318], [6.098, 6.748, 22.724], [8.618, 6.703, 17.282], [8.909, -0.256, 22.774], [5.998, 5.187, 18.654], [3.33, 1.495, 20.961], [0.743, 4.896, 18.586], [7.026, 3.243, 19.169], [3.083, 6.735, 15.187], [0.85, 6.748, 22.718], [8.909, 3.245, 22.772], [4.802, 8.494, 22.349], [7.466, 6.745, 21.25], [10.075, 6.604, 18.69], [0.802, 5.001, 20.761], [3.284, 10.148, 16.948], [8.578, 1.495, 20.962], [4.678, 6.73, 18.932], [7.268, -0.448, 19.127], [8.509, 3.125, 17.654], [2.217, 3.245, 21.244], [5.835, 8.496, 18.661], [8.909, 6.744, 22.775], [6.098, -0.253, 22.723], [8.578, 4.996, 20.961], [4.471, 8.438, 17.016], [5.531, 1.623, 18.588], [8.58, 8.494, 20.962], [6.098, 3.247, 22.724], [4.802, 4.994, 22.35], [2.309, 4.99, 17.114], [2.17, 3.28, 19.119], [4.802, 1.494, 22.351], [8.205, -0.284, 17.282], [7.269, 6.807, 19.104], [0.803, 8.499, 20.762], [6.052, 5.0, 20.767], [9.168, 7.112, 15.485], [0.849, 3.246, 22.716], [3.657, 3.246, 22.772], [7.098, 8.337, 17.012], [4.874, 3.601, 17.773], [0.792, 1.653, 18.626], [7.482, 4.931, 17.297], [7.467, -0.256, 21.251], [4.73, -0.258, 18.677], [9.995, 3.278, 19.064], [6.46, 3.536, 14.969], [3.657, -0.255, 22.773], [3.313, 6.752, 17.33], [0.802, 1.5, 20.759], [3.331, 8.495, 20.958], [9.076, 2.664, 15.753], [10.054, 4.995, 22.346], [7.466, 3.245, 21.25], [6.051, 1.5, 20.766], [9.234, 1.274, 14.27], [1.697, -0.227, 18.937], [3.656, 6.745, 22.771], [11.238, 8.358, 18.679], [3.33, 4.995, 20.96], [5.549, 7.865, 14.949], [3.623, 1.571, 17.512], [2.921, 0.732, 13.25], [6.354, 3.973, 12.382], [5.344, 6.231, 13.419], [10.866, 8.441, 14.99], [1.515, 0.865, 14.197], [0.84, 4.918, 14.802], [10.681, 3.508, 15.692], [2.654, 5.049, 14.854], [1.776, 0.016, 15.726], [10.525, 6.765, 12.834], [3.631, 3.696, 15.48], [2.029, 6.715, 19.094], [2.989, 3.249, 17.248], [6.942, 1.476, 17.251], [5.257, 4.182, 15.988], [0.619, 5.099, 13.068], [10.637, 10.382, 13.66], [1.922, 8.306, 17.064]]}, "run_times": ["melt and quench of 2 cells with the learned potential PET-MAD, 64 runs (164 atoms): 3,128 to 5,920 s each on 4 vCPUs (AMD EPYC).", "r²SCAN relaxation, 128 runs (164 atoms): 128 to 1,549 s each on 16 vCPUs (AMD EPYC, Intel Xeon).", "HSE06 single point, 4 runs (164 atoms): 584 to 747 s each on 16 vCPUs (Intel Xeon)."]}